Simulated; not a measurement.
{"material": "amorphous Si₈₀Zn₂₀ oxide", "family": "silicate glasses and oxynitrides", "design": {"base": "Si", "second": "Zn", "second_percent": 20, "third": null, "third_percent": 0, "fourth": null, "fourth_percent": 0, "nitrogen": 0}, "nominal_atomic_percent": {"O": 64.29, "Si": 28.57, "Zn": 7.14}, "method": "One cell of this glass, which learned potentials quenched from the melt and DFT then relaxed. One cell's values scatter about the glass's. Springs kept the hot anions from pairing. So fast a quench leaves more disorder than a real glass has, and the composition may really crystallise or unmix. VASP then calculated the cells in r²SCAN+rVV10 at one k-point, without spin. A cell counts as relaxed if no force is over 0.15 eV/Å. A learned potential proposes how the ions follow a strain or a field, and directions in which it slides are pinned. That can leave one cell's modulus a fifth too high. The moduli are Voigt's averages, an upper bound. Neighbours are counted within 1.32 times the cation's usual distance to its three nearest anions, and their means are over the cations. The mean bond length averages each kind of bond's median. The formation energy is from the elements' crystals and molecules, whose runs had their own cutoff and k-meshes, with no correction. The electrons' responses are plain r²SCAN's. The spectrum is of independent electrons on a finer mesh, with the empty bands raised by HSE06's shift. Tauc's line is fitted where α is 30,000 to 200,000 per cm, and no gap is given where it ends well below the cells' lowest transitions. The index is at 633 nm, from ε∞ in a finite field, with that spectrum's dispersion.", "check_against_measurements": {"summary": "Against measurements on dense films and bulk glasses of oxides and oxynitrides, this method's mean error, and its root-mean-square error in a change, were: density 1% low and 5% (45 cases); Young's modulus 18% low and 21% (29 cases); index 1% high and 3% (34 cases); dielectric constant κ 3% low and 37% (76 cases); Tauc gap 13% low and 23% (31 cases, and 1 with no value). Over amorphous materials of all sorts, they were 1% high and 2% for 50 bond lengths, and 1% high and 13% for 53 coordination numbers. No formation energy or thermal conductivity was compared.", "properties": {"density": {"bar": "met", "least_change_taken_as_resolved": "12%"}, "Young's modulus": {"bar": "missed, with an error in a change of 21% (23% among films), against a bar of 11% and 64% for predicting no change", "least_change_taken_as_resolved": "26%"}, "refractive index": {"bar": "missed, with an error in a change of 4.1% among films, against a bar of 3.5% and 19% for predicting no change", "least_change_taken_as_resolved": "7%"}, "dielectric constant κ": {"bar": "missed, with an error in a change of 37% (45% among films), against a bar of 15% and 90% for predicting no change", "least_change_taken_as_resolved": "45%"}, "Tauc gap": {"bar": "missed, with an error in a change of 23%, against a bar of 9% and 39% for predicting no change", "least_change_taken_as_resolved": "26%"}, "mean bond length": {"bar": "missed, with an error in a change of 2.7% among films, against a bar of 2% and 22% for predicting no change", "least_change_taken_as_resolved": "4%"}, "mean coordination number": {"bar": "missed, with an error in a change of 13% (15% among films), against a bar of 10% and 69% for predicting no change", "least_change_taken_as_resolved": "17%"}}}, "atoms_in_the_cell": {"O": 63, "Si": 28, "Zn": 7}, "density_g_per_cm3": 2.5, "youngs_modulus_gpa": 50.786, "mean_coordination": 3.829, "mean_bond_length_angstrom": 1.666, "formation_energy_ev_per_atom": -2.716, "static_dielectric_constant": 4.597, "refractive_index": 1.497, "tauc_gap_ev": 5.559, "bulk_modulus_gpa": 30.676, "shear_modulus_gpa": 20.745, "electronic_dielectric_constant": 2.213, "hse06_gap_between_levels_at_gamma_ev": 4.678, "failures": [], "structure_from_the_learned_potential": {"cubic_cell_side_angstrom": 11.477, "positions_angstrom": {"O": [[8.817, 11.242, 11.359], [2.814, 8.546, 0.663], [7.403, 8.306, 3.243], [6.87, 9.976, 10.163], [5.462, 0.399, 9.111], [4.628, 9.701, 2.292], [7.292, 3.815, 1.705], [2.744, 3.859, 10.656], [5.904, 5.906, 1.314], [0.34, 1.67, 4.337], [1.68, 2.549, 2.26], [8.645, 1.122, 8.224], [5.529, 5.142, 7.471], [5.168, 8.021, 7.595], [7.649, 4.161, 6.039], [5.233, 2.937, 6.006], [2.972, 11.07, 7.045], [2.042, 1.117, 9.083], [9.669, 1.299, 5.84], [0.772, 7.68, 1.986], [0.193, 7.745, 10.116], [11.443, 10.23, 9.119], [4.372, 10.472, 11.159], [0.661, 6.181, 5.68], [2.43, 10.732, 4.502], [3.425, 4.931, 5.604], [8.671, 10.475, 6.777], [8.222, 2.236, 10.568], [4.613, 9.603, 5.57], [2.0, 5.996, 0.456], [0.592, 1.374, 7.033], [3.201, 6.793, 2.665], [6.777, 6.498, 10.224], [9.906, 8.522, 2.497], [2.056, 6.063, 9.276], [6.347, 2.049, 3.635], [0.42, 10.148, 2.925], [6.362, 0.65, 0.109], [8.468, 6.379, 1.718], [8.104, 8.768, 0.71], [7.199, 5.337, 3.738], [0.874, 7.847, 7.631], [9.41, 9.157, 9.963], [9.436, 3.628, 8.69], [2.967, 7.592, 6.1], [2.759, 2.604, 4.682], [8.681, 3.169, 3.821], [0.587, 3.347, 8.776], [9.725, 5.362, 4.776], [4.303, 6.017, 10.631], [5.354, 8.167, 0.257], [4.605, 0.627, 5.124], [10.998, 3.995, 6.535], [0.617, 4.19, 4.095], [2.84, 2.879, 7.291], [0.011, 10.895, 5.54], [8.228, 1.474, 1.748], [5.2, 7.275, 4.872], [7.084, 1.047, 5.998], [6.909, 3.033, 8.277], [11.003, 5.746, 8.54], [11.235, 9.613, 0.408], [0.851, 8.617, 5.033]], "Si": [[8.473, 0.578, 6.683], [3.489, 3.412, 5.884], [7.224, 5.405, 2.087], [7.911, 1.082, 0.205], [11.232, 1.015, 5.659], [8.426, 7.993, 2.108], [11.231, 4.948, 5.226], [4.288, 9.251, 0.809], [2.252, 7.247, 1.492], [3.643, 10.869, 5.56], [8.281, 2.524, 8.977], [5.648, 6.642, 11.337], [10.831, 4.195, 8.141], [11.325, 8.984, 1.94], [5.871, 1.588, 5.106], [4.566, 8.054, 6.148], [8.228, 9.764, 10.984], [1.387, 2.785, 3.791], [0.944, 10.105, 4.443], [7.623, 2.602, 2.727], [0.696, 6.817, 8.89], [2.797, 5.469, 10.613], [5.71, 11.102, 10.483], [8.322, 4.559, 4.616], [1.539, 2.269, 8.069], [11.052, 9.2, 10.351], [1.376, 7.549, 6.102], [6.389, 3.939, 7.036]], "Zn": [[3.79, 0.595, 8.574], [9.666, 10.104, 8.223], [5.897, 6.637, 8.582], [1.322, 10.964, 8.027], [5.576, 8.558, 3.418], [2.192, 3.25, 0.741], [3.773, 6.117, 4.247]]}}, "structure_relaxed_by_dft": {"cubic_cell_side_angstrom": 11.436, "positions_angstrom": {"O": [[8.787, 11.175, 11.324], [2.79, 8.502, 0.621], [7.35, 8.297, 3.236], [6.845, 9.921, 10.101], [5.466, 0.416, 9.057], [4.569, 9.689, 2.272], [7.276, 3.797, 1.7], [2.776, 3.824, 10.572], [5.873, 5.88, 1.316], [0.346, 1.653, 4.313], [1.693, 2.558, 2.235], [8.607, 1.1, 8.203], [5.497, 5.141, 7.475], [5.191, 8.029, 7.568], [7.624, 4.155, 6.045], [5.212, 2.947, 5.993], [2.97, 11.013, 7.024], [2.034, 1.092, 9.067], [9.626, 1.292, 5.822], [0.766, 7.643, 1.969], [0.218, 7.721, 10.095], [11.383, 10.195, 9.07], [4.346, 10.421, 11.076], [0.681, 6.152, 5.669], [2.42, 10.702, 4.478], [3.398, 4.937, 5.611], [8.607, 10.414, 6.732], [8.193, 2.215, 10.547], [4.618, 9.576, 5.512], [2.014, 5.941, 0.444], [0.593, 1.387, 7.008], [3.213, 6.785, 2.642], [6.797, 6.49, 10.207], [9.867, 8.493, 2.499], [2.06, 6.038, 9.221], [6.31, 2.064, 3.62], [0.408, 10.126, 2.915], [6.336, 0.619, 0.115], [8.441, 6.351, 1.738], [8.068, 8.708, 0.704], [7.153, 5.307, 3.739], [0.873, 7.835, 7.606], [9.376, 9.098, 9.921], [9.391, 3.611, 8.665], [2.975, 7.586, 6.092], [2.749, 2.609, 4.672], [8.657, 3.158, 3.826], [0.584, 3.34, 8.766], [9.687, 5.366, 4.762], [4.309, 6.011, 10.568], [5.34, 8.143, 0.272], [4.57, 0.648, 5.112], [10.955, 3.976, 6.512], [0.606, 4.177, 4.069], [2.848, 2.857, 7.288], [0.018, 10.851, 5.547], [8.206, 1.449, 1.76], [5.195, 7.237, 4.852], [7.047, 1.059, 5.982], [6.867, 3.014, 8.265], [10.953, 5.735, 8.513], [11.194, 9.59, 0.411], [0.857, 8.578, 4.998]], "Si": [[8.431, 0.563, 6.658], [3.471, 3.414, 5.881], [7.191, 5.382, 2.091], [7.887, 1.056, 0.217], [11.19, 1.017, 5.644], [8.388, 7.966, 2.117], [11.192, 4.935, 5.209], [4.254, 9.225, 0.786], [2.242, 7.209, 1.468], [3.631, 10.832, 5.534], [8.243, 2.502, 8.955], [5.648, 6.624, 11.3], [10.786, 4.178, 8.12], [11.283, 8.955, 1.934], [5.841, 1.598, 5.091], [4.578, 8.036, 6.122], [8.194, 9.701, 10.937], [1.384, 2.776, 3.767], [0.935, 10.074, 4.431], [7.606, 2.587, 2.726], [0.693, 6.798, 8.857], [2.812, 5.439, 10.545], [5.692, 11.055, 10.42], [8.29, 4.548, 4.619], [1.536, 2.258, 8.066], [11.018, 9.172, 10.312], [1.383, 7.526, 6.083], [6.357, 3.936, 7.035]], "Zn": [[3.785, 0.614, 8.532], [9.595, 10.031, 8.181], [5.889, 6.643, 8.574], [1.302, 10.907, 7.975], [5.521, 8.551, 3.405], [2.207, 3.233, 0.707], [3.742, 6.1, 4.237]]}}, "run_times": ["melt and quench on the learned potential PET-MAD-S 1.6 (with VASP's single points, to correct its pressure), 6 runs (98 to 101 atoms): 7,512 to 8,126 s each on 4 vCPUs (AMD EPYC).", "r²SCAN+rVV10 relaxation in VASP, 6 runs (98 to 101 atoms): 575 to 4,090 s each on 16 vCPUs (AMD EPYC, Intel Xeon).", "r²SCAN response to a field in VASP, 4 runs (98 to 101 atoms): 1,590 to 2,271 s each on 16 vCPUs (AMD EPYC).", "r²SCAN response to a field in VASP (again, by damped steps, as the Born charges had missed their sum rule), 4 runs (98 to 101 atoms): 1,680 to 2,824 s each on 16 vCPUs (AMD EPYC, Intel Xeon).", "r²SCAN+rVV10 force constants in VASP, 4 runs (98 to 101 atoms): 867 to 1,365 s each on 16 vCPUs (AMD EPYC, Intel Xeon).", "r²SCAN+rVV10 elastic constants in VASP, 6 runs (98 to 101 atoms): 1,898 to 3,241 s each on 16 vCPUs (AMD EPYC, Intel Xeon).", "HSE06 levels in VASP, 4 runs (98 to 101 atoms): 171 to 245 s each on 16 vCPUs (AMD EPYC, Intel Xeon).", "r²SCAN optical spectrum in VASP, 4 runs (98 to 101 atoms): 456 to 879 s each on 16 vCPUs (AMD EPYC, Intel Xeon)."]}